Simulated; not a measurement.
{"formula": "GeMoO4", "space_group": "I4_1md", "property": "surface energy and work function", "of": {"face": "(1 0 0)", "termination": "O, with GeMoO2 at 1.24 Å beneath it as cut"}, "method": {"name": "r²SCAN on a slab", "program": "dft", "known_error": "In our r²SCAN tests on four faces of Fe and Ni, work functions were 0.25 to 1.0 eV too low, and Fe's mean surface energy matched measurement; other magnets' are untested."}, "notes": ["The slab was started in the crystal's magnetic order, and no other was tried at the face.", "The surface stress is rough: in our test on one face of a metal, it went from 0.8 to 1.9 N/m with the mesh and the thickness.", "The moments are sizes, for each element's outermost atoms, however deep those lie. Each is within a sphere whose radius is about 0.4 of its atom's shortest bond, so a change in that bond at the face changes the value by that alone.", "The cut breaks 5.1 Ge–O (1.95 Å) and 5.1 Mo–O (1.97 Å) bonds per nm², for the two new faces together.", "The slab's atoms weren't shaken in DFT, so any distortion that orders the orbitals at the face may have been missed. In our tests with a U on six faces whose ions have a choice of orbitals, shaking lowered two surface energies, by 12 and 23%.", "The slab is bare and stoichiometric. A learned potential (PET-OMat) chose its cut and starting positions, from which r²SCAN relaxed it. A reconstruction may have been missed, and no other thickness was tried.", "The remaining notes are on the crystal's structure and ground state.", "Without a U, r²SCAN can turn an insulating oxide or halide with moments into a metal.", "r²SCAN can give a metal moments that are too large, or that the real one lacks, and can choose the wrong order."], "caution": "Some of these results are doubtful; see the notes after them.", "structure": {"cell": {"a": 6.395, "c": 6.098}, "sites": [["Ge", "4a", 0, 0, 0], ["Mo", "4a", 0, 0, 0.4977], ["O", "8b", 0, 0.3047, 0.016], ["O", "8b", 0, 0.3077, 0.4873]], "relaxed_in": "r²SCAN", "starting_structure": "a calculated one from the Alexandria database", "slab": {"atoms": 48, "thickness_A": 12.8, "surface_cell": {"a": 6.1, "b": 6.39, "gamma": 90.0}}}, "values": {"surface_energy_J_per_m2": 1.07, "work_function_eV": 5.12, "tensile_surface_stress_averaged_over_directions_N_per_m": 1.9, "outer_atoms_move_out_from_slab_middle_A": {"O": 0.01}, "moment_within_spheres_of_topmost_atoms_μB": {"Mo": {"least": 0.58, "greatest": 1.34}}, "their_moment_within_spheres_in_the_crystal_μB": {"Mo": 1.09}}, "ground_state": {"method": "r²SCAN", "program": "dft", "energy_above_hull_meV_per_atom": 83, "magnetic_order": "ferromagnetic"}, "notes_on_the_results": {"notes": ["In r²SCAN+U (U = 2.7 eV on Mo) the crystal has a gap of 0.42 eV. Here it's relaxed and cut without the U, which our slabs keep only for closed shells, or for magnets with a clear gap. The slab's d or f electrons may still have settled in other orbitals than the crystal's, which isn't checked directly."]}, "run_times": {"this_property": ["The learned potential PET-OMat, first guess at the structure, which DFT may not use (12 atoms): 10 s on 4 vCPUs (AMD EPYC).", "The learned potential PET-OMat, screening and relaxations of candidate slabs, 3 runs (at most 96 atoms): from 86 s (1 face) to 5.8 min (13 faces) on 16 vCPUs (AMD EPYC), summing to 9.0 min.", "r²SCAN relaxation in a fixed cell, 4 runs (spin-polarised, cell with vacuum): from 96 s (36 atoms, 49 k-points, 9 steps) to 2.2 min (36 atoms, 49 k-points, 7 steps) on 16 vCPUs (AMD EPYC), summing to 7.8 min.", "r²SCAN single point, 7 runs (spin-polarised): from 51 s (12 atoms, 1,500 k-points) to 2.5 min (36 atoms, 100 k-points, cell with vacuum) on 16 vCPUs (AMD EPYC), summing to 12 min.", "r²SCAN single point with band energies (36 atoms, 100 k-points, bands at 38 k-points, spin-polarised, cell with vacuum): 2.9 min on 16 vCPUs (AMD EPYC).", "Together these used 8.4 vCPU-hours.", "These runs were for 4 cuts of its faces together."]}}